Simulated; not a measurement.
{"formula": "C8H8O2S2", "space_group": "P-1", "property": "Bader charges", "method": {"name": "r²SCAN+rVV10, with Bader's analysis of the density", "program": "our DFT code", "known_error": "In our tests on over 100 crystals, our DFT code's and VASP's mean charges of an element differed by 0.01 e in the median, and by about 0.3 e at most, in perchlorates, where our DFT code's match a calculation with all the electrons."}, "notes": ["Sites are numbered by element in the order of the structure's list, and are given only where an element's atoms differ by 0.05 e or more.", "A Bader charge is not an oxidation state: in a salt it's usually smaller, and in an alloy it also counts how the atoms share the space.", "Our own script averages the atoms' charges, and gives any maximum of the density on a bond between two like atoms of a non-metal or metalloid to those atoms."], "caution": "The crystal's structure or ground state is in some doubt; see the notes after the results.", "values": {"mean_charges_e": {"C": 0.14, "H": 0.1, "O": -1.17, "S": 0.24}, "charges_of_unlike_sites_e": {"C1": -0.26, "C2": 0.99, "C3": -0.01, "C4": -0.17, "H1": 0.1, "H2": 0.13, "H3": 0.08, "H4": 0.08}, "mean_basin_volumes_Å3": {"C": 9.5, "H": 5.6, "O": 17.1, "S": 22.7}}, "structure": {"cell": {"a": 3.819, "b": 5.674, "c": 9.432, "alpha": 85.8, "beta": 79.73, "gamma": 87.53}, "sites": [["C", "2i", 0.0541, 0.4675, 0.3494], ["C", "2i", 0.146, 0.3191, 0.5888], ["C", "2i", 0.187, 0.2967, 0.4355], ["C", "2i", 0.2877, 0.1889, 0.123], ["H", "2i", 0.1182, 0.0483, 0.1783], ["H", "2i", 0.3344, 0.1406, 0.395], ["H", "2i", 0.3103, 0.1858, 0.0064], ["H", "2i", 0.4493, 0.8312, 0.8477], ["O", "2i", 0.2746, 0.1716, 0.6695], ["S", "2i", 0.0891, 0.4736, 0.1651]], "relaxed_in": "r²SCAN+rVV10", "starting_structure": "a measured one from the Crystallography Open Database"}, "ground_state": {"method": "r²SCAN+rVV10", "program": "our DFT code", "energy_above_hull_meV_per_atom": 216, "magnetic_order": "none"}, "notes_on_the_results": {"notes": ["The remaining notes are on the crystal's structure and ground state.", "Its volume ends 8% smaller than in the measured structure from which it began. The calculation leaves out thermal and zero-point expansion.", "In our tests on crystals of molecules, so narrow a gap in r²SCAN+rVV10 was typically 25 to 40% narrower than HSE06's, which may itself be too narrow."]}, "run_times": {"this_property": ["Our DFT code, r²SCAN+rVV10 single point with Bader charges (20 atoms, 200 k-points): 9 s on 16 vCPUs (AMD EPYC)."]}}